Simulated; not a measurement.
{"formula": "Ba2SnTe3", "space_group": "C2/c", "property": "refractive index and optical absorption", "method": {"name": "r²SCAN+rVV10 by independent particles, moved to HSE06's gap, without excitons, local fields, phonons or spin–orbit coupling", "program": "dft", "known_error": "In our tests on 54 crystals with direct gaps over 1.2 eV, it missed the refractive index measured below the gap by 3% on average, while Abbe numbers were about a quarter too high, and absorption near the edge was often only half the measured."}, "notes": ["If p, d or f levels of Te form a band edge, spin–orbit coupling mixes them, which can brighten a weak or forbidden transition, though not one that parity forbids, and can shrink the spread between polarisations.", "The onsets share the error of HSE06's gap. In our tests on 150 semiconductors to which it gave 1 to 4 eV, HSE06 missed the measured gap by 0.3 eV on average, and was up to about 1 eV too narrow in ionic ones.", "Coordinates of k are in the reciprocal axes of the conventional cell.", "The remaining notes are on the crystal's structure and ground state.", "The gap in r²SCAN+rVV10 is typically 20 to 30% too narrow, by our tests."], "caution": "Some of these results are doubtful; see the notes after them.", "structure": {"cell": {"a": 15.257, "b": 6.917, "c": 9.625, "beta": 108.39}, "sites": [["Ba", "8f", 0.1691, 0.0009, 0.0845], ["Sn", "4e", 0, 0.474, 0.25], ["Te", "4e", 0, 0.0443, 0.25], ["Te", "8f", 0.155, 0.4994, 0.5776]], "relaxed_in": "r²SCAN+rVV10", "starting_structure": "a calculated one from the Alexandria database"}, "values": {"refractive_index_at_long_wavelengths": 2.79, "electronic_permittivity": 7.8, "refractive_index_at_589_nm": 3.31, "refractive_index_at_589_nm_by_polarisation": {"perpendicular to the bc plane": 3.2, "along c": 3.3, "along b": 3.42}, "birefringence_at_long_wavelengths": 0.079, "birefringence_at_589_nm": 0.228, "abbe_number": null, "onset_of_direct_absorption_at_1_per_μm_eV": 2.32, "onset_above_band_gap_eV": 0.1, "onset_of_direct_absorption_at_10_per_μm_eV": 2.42, "direct_absorption_at_589_nm_per_μm": 0, "efficiency_of_an_ideal_solar_cell_0.5_μm_thick_by_direct_absorption_percent": 15.5}, "ground_state": {"method": "r²SCAN+rVV10", "program": "dft", "energy_above_hull_meV_per_atom": 51, "magnetic_order": "none"}, "notes_on_the_results": {"notes": ["Every transition is moved up by 0.30 eV, which makes the least direct gap 2.28 eV, as in HSE06. The band gap in HSE06 is 2.21 eV, and without phonons nothing is absorbed between the two.", "The transition across r²SCAN+rVV10's least direct gap, at the zone-boundary point k = (0.5, 0.5, 0), is forbidden or nearly so: its Kane energy 2|p|²/m is under 0.01 eV. The first transition at that point whose mean Kane energy is 1 eV or more lies 0.07 eV higher.", "Some polarisation reaches 1 per μm at 2.30 eV, and at 2.55 eV all of them do, a spread of 0.25 eV. The first polarisation lies along b and the last along c, 90° apart.", "Up to 9 eV, the mean ε₂, smoothed by 0.1 eV, has a peak of 16 at 3.7 eV.", "The mean index rises by 0.4063 from 656 to 486 nm, for an Abbe number of 5.7, which doesn't count, since the crystal absorbs at or near those wavelengths.", "Sunlight (AM1.5G) offers 10.4 mA/cm² above the band gap of 2.21 eV, of which a film 500 nm thick on a mirror, with no reflection at its front, absorbs 8.8 by direct transitions. With only the radiative loss of a perfect absorber with that gap, a film's efficiency would be 15.5%.", "Spin–orbit coupling, which is left out, narrows the least direct gap by 0.10 eV, and may move the onsets by as much."]}, "run_times": {"this_property": ["HSE06 single point with band energies (12 atoms, 30 k-points, bands at 7 k-points): 24 s on 32 vCPUs (AMD EPYC).", "r²SCAN+rVV10 single point with independent-particle optics (12 atoms, 36 k-points, 183 bands, k·p interpolation between the k-points): 1.8 min on 4 vCPUs (AMD EPYC).", "r²SCAN+rVV10 single point with independent-particle optics (12 atoms, 36 k-points, 1 k-point for the optics, 47 empty bands): 52 s on 4 vCPUs (AMD EPYC).", "Together these used 23 vCPU-minutes."]}}